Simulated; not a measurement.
{"material": "Fm-3m Ca(110) on Fd-3m ScNi₂(110)", "family": "joints between two conductors", "design": {"substrate": "ScNi2", "film": "Ca", "fit": 1}, "method": "One abrupt interface between two stoichiometric slabs in vacuum, at 0 K, with the film strained to the substrate. Indices are on the axes of each space group's standard setting. Each crystal was relaxed beforehand in r²SCAN+rVV10 in VASP. The learned potential PET-MAD ranked its faces and endings, and with D3 chose the arrangement, and but for magnetic metals and some other magnets set the film's thinning and inner displacements and each slab's far face, which DFT holds as they are. r²SCAN+rVV10 in our DFT code (PAW, 480 eV, dipole correction) relaxed up to 6 Å on each side of the interface, and the same atoms of each slab alone, for up to three pairs of endings. The values are those of the pair with the highest work of separation less the cost of its two cuts, which is the potential's less what the bare slabs gain in DFT.", "check_against_measurements": {"summary": "The works were compared with published values for 30 pairs. The 6 pairs of solid elements, whose values rest on estimated surface energies, were 0.27 J/m² off (root mean square), but the 24 of a metal on a carbide, nitride or boride, mostly measured as liquid drops and then raised by 28% (the median by which the solid metals' calculated surface energies exceed their liquids' measured surface tensions), were 1.3 J/m² too high on average, and their differences hardly beat predicting none (1.15 against 1.26 J/m²). The work functions of 41 faces, nearly all of elements, were 0.31 eV off, and 0.11 eV too low on average. Works between other compounds, and the distance, are unchecked. About a fifth of the library was added after this comparison: most of its magnets, ordered alloys and semimetals, every crystal of over 24 atoms, and those with Pr, Nd or a noble gas.", "properties": {"work of separation": {"bar": "missed, with an error in a change of 1.18 J/m², against a bar of 0.45 and 1.44 for predicting no change", "least_change_taken_as_resolved": "1.45 J/m²"}, "contact potential": {"bar": "missed, with an error in a change of 0.41 eV, against a bar of 0.30 and 0.82 for predicting no change", "least_change_taken_as_resolved": "0.45 eV"}}}, "warnings": ["Nothing tests how far the two crystals would react in time, or whether this interface could be grown. Other faces, endings or oxygen contents can give very different values."], "caution": "Some of these results are doubtful; see the notes after them.", "substrate": {"formula": "ScNi2", "space_group": "Fd-3m", "lattice_lengths_A": [6.838, 6.838, 6.838], "face": "(110)", "cells_in_the_ending": 1, "outer_planes_before_relaxing": "Ni₂, Sc₂Ni₂ at 1.2 Å, Ni₂ at 2.4 Å", "on_the_relaxed_bare_face": "each element's outermost atom lies at a depth of 0.0 Å for Ni and 0.9 Å for Sc", "bare_work_function_eV": 4.24}, "film": {"formula": "Ca", "space_group": "Fm-3m", "lattice_lengths_A": [5.555, 5.555, 5.555], "face": "(110)", "cells_in_the_ending": 1, "outer_planes_before_relaxing": "Ca, Ca at 2.0 Å", "note": "The lattice lengths are the unstrained crystal's, and the bare levels the strained film's.", "bare_work_function_eV": 2.92}, "fit": "3 cells of Ca(110) on 2 of ScNi₂(110), with [1-1-2] along [001], in 66.1 Å² and 78 atoms; the film is strained by +0.5% and +0.5% in the plane and −0.1% along its normal", "values": {"work_of_separation_J_per_m2": 2.31, "shortest_distance_across_A": 2.74, "contact_potential_eV": -1.31}, "standard_errors": {}, "definitions": {"work_of_separation_J_per_m2": "The energy to part the interface into two relaxed slabs, with the film still strained.", "shortest_distance_across_A": "The shortest distance between an atom of the substrate and one of the film.", "contact_potential_eV": "The film's work function less the substrate's, on the bare faces that join."}, "search": ["the learned potential PET-MAD, with D3's dispersion, relaxed 30 placings of 3 pairs of endings, and has a work of separation of 2.43 J/m² for this one", "ScNi₂ ends, before relaxing and in one cell of its face, in Ni₂, Sc₂Ni₂ at 1.2 Å, Ni₂ at 2.4 Å"], "other_endings": ["in the same DFT with ScNi₂ ending in Ni, Sc₂Ni₂ at 1.2 Å, Ni₂ at 2.4 Å (the cut goes through a plane of Ni₂, and leaves it partly filled, with Ni), which ranks 0.31 J/m² behind: contact potential −1.15 eV and work of separation 1.99 J/m², with a bare work function of 4.08 eV for ScNi₂ and Ca–Ni nearest across (its joined cell's furthest atom, of Ca, moved 2.50 Å; less sure, for a rearranged joined cell and a slab that may have changed form)", "in the same DFT with ScNi₂ ending in Sc₂Ni₂, Ni₂ at 1.2 Å, Sc₂Ni₂ at 2.4 Å, which ranks 0.48 J/m² behind: contact potential −0.78 eV and work of separation 1.83 J/m², with a bare work function of 3.70 eV for ScNi₂ and Ca–Ni nearest across (its joined cell's furthest atom, of Ca, moved 2.08 Å; less sure, for a rearranged joined cell and a slab that may have changed form)"], "bonding": "shortest distance across 2.74 Å (Ca–Ni, the film's atom first); contacts within 1.17 times their covalent radii and 0.7 Å of both atoms' shortest: Ca–Ni 30.2 per nm² at 2.74–3.36 Å, Ca–Sc 6.0 per nm² at 3.08–3.34 Å", "structure": {"cell_A": [[0.0, 6.838, 0.0], [-9.67, 0.0, 0.0], [0.0, 0.0, 34.56]], "symbols": "Sc Sc Ni Ni Ni Ni Sc Sc Ni Ni Ni Ni Sc Sc Ni Ni Ni Ni Sc Sc Ni Ni Ni Ni Sc Sc Ni Ni Ni Ni Sc Sc Ni Ni Ni Ni Sc Sc Ni Ni Ni Ni Sc Sc Ni Ni Ni Ni Sc Sc Ni Ni Ni Ni Sc Sc Ni Ni Ni Ni Ca Ca Ca Ca Ca Ca Ca Ca Ca Ca Ca Ca Ca Ca Ca Ca Ca Ca", "substrate_atoms": 60, "positions_from_the_learned_potential_A": [[-4.83, 5.26, 6.76], [-2.41, 3.29, 6.76], [-1.21, 0.85, 6.96], [-3.63, 0.86, 6.96], [-2.42, 5.86, 7.76], [-4.84, 2.69, 7.76], [-2.41, 1.69, 9.16], [-4.83, 0.02, 9.16], [-3.63, 4.27, 9.07], [-1.21, 4.28, 9.07], [-4.83, 2.58, 10.27], [-2.42, 5.97, 10.27], [-4.84, 5.13, 11.48], [-2.42, 3.42, 11.48], [-1.21, 0.85, 11.48], [-3.63, 0.85, 11.48], [-2.41, 5.98, 12.66], [-4.84, 2.58, 12.65], [-2.39, 1.72, 13.91], [-4.83, 0.05, 13.83], [-3.62, 4.28, 13.86], [-1.21, 4.26, 13.88], [-4.84, 2.57, 15.04], [-2.4, 5.98, 15.05], [-4.85, 5.22, 16.17], [-2.44, 3.41, 16.37], [-1.2, 0.84, 16.31], [-3.63, 0.84, 16.23], [-2.42, 5.84, 17.41], [-4.8, 2.68, 17.37], [-9.67, 5.26, 6.76], [-7.25, 3.29, 6.76], [-6.05, 0.85, 6.96], [-8.46, 0.86, 6.96], [-7.25, 5.86, 7.76], [-0.0, 2.69, 7.76], [-7.25, 1.69, 9.16], [-9.67, 0.02, 9.16], [-8.46, 4.27, 9.07], [-6.04, 4.28, 9.07], [-9.67, 2.58, 10.27], [-7.25, 5.97, 10.27], [0.0, 5.13, 11.48], [-7.25, 3.42, 11.48], [-6.04, 0.85, 11.48], [-8.46, 0.85, 11.48], [-7.26, 5.98, 12.67], [-9.67, 2.55, 12.68], [-7.27, 1.72, 13.91], [-9.67, 6.82, 13.92], [-8.46, 4.26, 13.89], [-6.05, 4.28, 13.86], [-9.67, 2.57, 15.11], [-7.26, 5.97, 15.08], [-9.65, 5.11, 16.37], [-7.22, 3.31, 16.41], [-6.03, 0.84, 16.25], [-8.43, 0.86, 16.29], [-7.2, 5.81, 17.45], [-0.1, 2.71, 17.49], [-4.28, 6.82, 27.8], [-4.28, 3.4, 25.92], [-4.27, 6.83, 23.99], [-4.43, 3.12, 22.18], [-6.12, 1.03, 19.12], [-4.82, 4.81, 19.17], [-7.51, 2.27, 27.8], [-7.5, 5.68, 25.92], [-7.5, 2.27, 23.99], [-7.43, 5.93, 22.16], [-8.07, 3.74, 19.58], [-9.34, 0.33, 18.83], [-1.06, 4.55, 27.8], [-1.06, 1.12, 25.92], [-1.05, 4.55, 23.99], [-1.0, 1.18, 22.15], [-1.57, 4.44, 19.84], [-2.81, 1.31, 18.88]], "relaxed_positions_A": [[-4.83, 5.26, 6.76], [-2.41, 3.29, 6.76], [-1.21, 0.85, 6.96], [-3.63, 0.86, 6.96], [-2.42, 5.86, 7.76], [-4.84, 2.69, 7.76], [-2.41, 1.69, 9.16], [-4.83, 0.02, 9.16], [-3.63, 4.27, 9.07], [-1.21, 4.28, 9.07], [-4.83, 2.58, 10.27], [-2.42, 5.97, 10.27], [-4.84, 5.13, 11.48], [-2.42, 3.42, 11.48], [-1.21, 0.85, 11.48], [-3.63, 0.85, 11.48], [-2.41, 5.98, 12.67], [-4.83, 2.58, 12.66], [-2.39, 1.73, 13.9], [-4.83, 0.05, 13.81], [-3.62, 4.28, 13.88], [-1.21, 4.27, 13.9], [-4.83, 2.56, 15.05], [-2.4, 5.99, 15.07], [-4.85, 5.25, 16.17], [-2.44, 3.4, 16.37], [-1.2, 0.84, 16.32], [-3.62, 0.85, 16.26], [-2.41, 5.84, 17.43], [-4.81, 2.7, 17.37], [-9.67, 5.26, 6.76], [-7.25, 3.29, 6.76], [-6.05, 0.85, 6.96], [-8.46, 0.86, 6.96], [-7.25, 5.86, 7.76], [-0.0, 2.69, 7.76], [-7.25, 1.69, 9.16], [-9.67, 0.02, 9.16], [-8.46, 4.27, 9.07], [-6.04, 4.28, 9.07], [-9.67, 2.58, 10.27], [-7.25, 5.97, 10.27], [0.0, 5.13, 11.48], [-7.25, 3.42, 11.48], [-6.04, 0.85, 11.48], [-8.46, 0.85, 11.48], [-7.26, 5.98, 12.68], [-9.67, 2.56, 12.69], [-7.27, 1.72, 13.89], [-9.67, 6.82, 13.9], [-8.46, 4.26, 13.91], [-6.05, 4.28, 13.89], [-9.67, 2.56, 15.12], [-7.27, 5.97, 15.09], [-9.65, 5.13, 16.34], [-7.22, 3.29, 16.41], [-6.03, 0.84, 16.26], [-8.43, 0.86, 16.3], [-7.21, 5.78, 17.46], [-0.09, 2.72, 17.49], [-4.27, 6.81, 27.84], [-4.27, 3.39, 25.96], [-4.26, 6.81, 24.03], [-4.42, 3.12, 22.23], [-6.11, 1.02, 19.11], [-4.84, 4.76, 19.22], [-7.5, 2.25, 27.84], [-7.49, 5.67, 25.96], [-7.49, 2.25, 24.03], [-7.43, 5.91, 22.2], [-8.08, 3.74, 19.6], [-9.33, 0.31, 18.84], [-1.05, 4.53, 27.84], [-1.05, 1.11, 25.96], [-1.04, 4.53, 24.03], [-1.0, 1.16, 22.17], [-1.6, 4.47, 19.88], [-2.79, 1.32, 18.91]], "largest_force_eV_per_A": 0.025}, "notes_on_the_results": {"warnings": ["The joined cell has rearranged, moving an atom of Ca in Ca by 2.5 Å, and another search could end elsewhere.", "In the joined cell, through much of the slab of Ca, some distances between neighbours have changed by about 0.4 Å beyond any strain, so it may no longer have the structure that is named."]}, "run_times": ["structure search with the learned potential PET-MAD and D3 (78 atoms): 195 s on 16 vCPUs (AMD EPYC).", "r²SCAN+rVV10 relaxation of a slab in our DFT code, 6 runs (60 to 78 atoms): 53 to 166 s each on 16 vCPUs (Intel Xeon).", "r²SCAN+rVV10 single point of a slab in our DFT code, 6 runs (60 to 78 atoms): 106 to 437 s each on 16 vCPUs (Intel Xeon).", "r²SCAN+rVV10 relaxation of a slab in our DFT code (18 atoms): 87 s on 16 vCPUs (Intel Xeon).", "r²SCAN+rVV10 single point of a slab in our DFT code (18 atoms): 81 s on 16 vCPUs (Intel Xeon)."]}